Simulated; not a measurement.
{"formula": "TaAl4", "space_group": "I4/m", "property": "electric field gradients and quadrupole couplings", "method": {"name": "r²SCAN", "program": "dft", "known_error": "In our tests on 74 crystals, 83 quadrupole couplings of various elements lay typically 10% from the measured ones, and within 25% four times in five, though small ones can be far off."}, "notes": ["The gradients are for atoms at rest. Vzz is the tensor's principal value of largest size. A coupling is the size of eQVzz/h, for the isotope's tabulated quadrupole moment Q (Stone, IAEA, INDC(NDS)-0833, 2021).", "Spin–orbit coupling is left out, which can move the gradients at and beside Ta. In our tests it moved some heavy elements' by next to nothing, and Bi's in Bi₂Se₃ by over half."], "caution": "Some of these results are doubtful; see the notes after them.", "structure": {"cell": {"a": 6.537, "c": 3.742}, "sites": [["Ta", "2a", 0, 0, 0], ["Al", "8h", 0.2037, 0.389, 0]], "relaxed_in": "r²SCAN", "starting_structure": "a calculated one from the Alexandria database"}, "values": {"sites": {"Ta": {"Vzz_1e21_V_per_m2": 13.4, "asymmetry": 0.0, "isotope": "181Ta", "quadrupole_coupling_size_MHz": 1026, "highest_NQR_line_MHz": 220}, "Al": {"Vzz_1e21_V_per_m2": 2.53, "asymmetry": 0.77, "Vzz_axis": "at right angles to c", "isotope": "27Al", "quadrupole_coupling_size_MHz": 8.98, "highest_NQR_line_MHz": 2.47}}}, "ground_state": {"method": "r²SCAN", "program": "dft", "energy_above_hull_meV_per_atom": 106, "magnetic_order": "none"}, "notes_on_the_results": {"notes": ["By Löwdin's projections, Al's p orbital along the axis of Vzz holds 0.63 electrons, and the two across it 0.76 each on average. These counts move charge from anions to cations, so they compare only between sites with like neighbours, and to about 0.03 electron. In our tests an imbalance of under 0.2 electron followed the gradient poorly.", "At Ta, a coarser mesh of k-points may change the gradient by up to a quarter, or by 0.04 × 10²¹ V/m² where it is small."]}, "run_times": {"this_property": ["r²SCAN single point with electric field gradients (5 atoms, 4,860 k-points): 6 s on 16 vCPUs (AMD EPYC).", "r²SCAN single point with electric field gradients (5 atoms, 2,592 k-points): 11 s on 4 vCPUs (AMD EPYC).", "r²SCAN single point (5 atoms, 1,215 k-points): 7 s on 4 vCPUs (AMD EPYC).", "Together these used 2.8 vCPU-minutes."]}}